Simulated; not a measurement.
{"formula": "LiPF6", "space_group": "R-3", "property": "Seebeck coefficient against doping and temperature", "of": {"carriers": "electrons"}, "method": {"name": "Boltzmann equation at a constant relaxation time, on r²SCAN's bands with spin–orbit coupling", "program": "The DFT code and BoltzTraP2 26.3.1", "known_error": "In our only tests with gaps over 1 eV in r²SCAN, on three oxides and TiCoSb, whose gaps reach 2.2 eV, it fell short of all 14 measured coefficients, typically by a third."}, "notes": ["BoltzTraP2 interpolated the bands from 109 k-points that symmetry leaves distinct, and misses further points near the edges by about 1 meV.", "Each mass is that of one parabolic band with as many electrons and the same conductivity or Seebeck coefficient.", "The values without an axis are for grains of all orientations side by side.", "While one sign of carrier conducts, the coefficient depends on how the relaxation time changes with energy, and not on its length. The second set of values has scattering in proportion to the density of states, which in doped crystals missed measurements by more, nearly always falling short, and sometimes had the wrong sign.", "The highest power factor is sought among the dopings of 10¹⁷ to 10²¹ per cm³ that give the coefficient the carriers' own sign, and leave the Fermi level within 0.5 eV of the gap.", "Doping only moves the Fermi level in the static crystal's bands, which is crude at 10²¹ per cm³. Phonon drag and polarons are left out, and whether the crystal can be so doped or so heated isn't calculated.", "The remaining notes are on the crystal's structure and ground state.", "The gap of a halide in r²SCAN is typically 25 to 35% too narrow, by our tests."], "values": {"net_doping_per_cm3": [1e+18, 1e+19, 1e+20, 1e+21], "seebeck_coefficient_microvolt_per_K": {"300 K": [-460, -266, -100, -24], "600 K": [-550, -354, -169, -48], "900 K": [-604, -406, -216, -71]}, "seebeck_coefficient_with_scattering_by_density_of_states_microvolt_per_K": {"300 K": [-410, -220, -70, -11], "600 K": [-502, -306, -127, -23], "900 K": [-553, -356, -169, -36]}, "seebeck_coefficient_by_axis_microvolt_per_K": {"a": {"300 K": [-460, -266, -100, -24], "600 K": [-550, -353, -168, -48], "900 K": [-604, -406, -215, -70]}, "c": {"300 K": [-460, -266, -100, -25], "600 K": [-551, -354, -169, -49], "900 K": [-604, -407, -216, -72]}}, "conductivity_over_relaxation_time_1e18_per_ohm_m_s": {"300 K": [0.036, 0.36, 3.5, 30], "600 K": [0.035, 0.35, 3.4, 30], "900 K": [0.034, 0.34, 3.3, 29]}, "conductivity_over_relaxation_time_by_axis_1e18_per_ohm_m_s": {"a": {"300 K": [0.035, 0.35, 3.4, 30], "600 K": [0.034, 0.34, 3.4, 29], "900 K": [0.033, 0.33, 3.3, 29]}, "c": {"300 K": [0.037, 0.37, 3.6, 32], "600 K": [0.036, 0.36, 3.6, 31], "900 K": [0.035, 0.35, 3.5, 31]}}, "fermi_level_above_the_conduction_band_bottom_eV": {"300 K": [-0.07, -0.01, 0.09, 0.43], "600 K": [-0.2, -0.08, 0.07, 0.42], "900 K": [-0.35, -0.17, 0.03, 0.42]}, "conductivity_mass_in_electron_masses": {"300 K": [0.79, 0.79, 0.8, 0.93], "600 K": [0.81, 0.81, 0.82, 0.94], "900 K": [0.83, 0.83, 0.85, 0.96]}, "seebeck_mass_in_electron_masses": {"300 K": [0.77, 0.77, 0.78, 0.81], "600 K": [0.78, 0.78, 0.78, 0.81], "900 K": [0.78, 0.79, 0.79, 0.81]}, "highest_power_factor_over_relaxation_time_1e10_W_per_m_K2_s": {"300 K": 3.6, "600 K": 10, "900 K": 18}, "doping_at_that_power_factor_per_cm3": {"300 K": 6e+19, "600 K": 2e+20, "900 K": 3e+20}, "seebeck_coefficient_at_that_power_factor_microvolt_per_K": {"300 K": -130, "600 K": -134, "900 K": -138}, "gap_of_these_bands_eV": 9.23}, "structure": {"cell": {"a": 4.843, "c": 12.631}, "sites": [["Li", "3a", 0, 0, 0], ["P", "3b", 0, 0, 0.5], ["F", "18f", 0.0418, 0.4189, 0.2405]], "relaxed_in": "r²SCAN", "starting_structure": "a calculated one from the Materials Project"}, "ground_state": {"method": "r²SCAN", "program": "dft", "energy_above_hull_meV_per_atom": 0, "magnetic_order": "none"}, "notes_on_the_results": {"notes": ["The bands have a gap of 9.23 eV, against a gap of 9.24 eV without spin–orbit coupling.", "Within 0.3 eV of their bottom, the conduction bands have minima at Γ (one valley)."]}, "run_times": {"this_property": ["r²SCAN+SOC single point with band energies, 2 runs (8 atoms, 5×5×5 k-mesh): 9 s (bands at 78 k-points) and 10 s (bands at 52 k-points) on 16 vCPUs (Intel Xeon).", "r²SCAN+SOC single point with band energies (8 atoms, 5×5×5 k-mesh, bands at 3 k-points): 5 s on 4 vCPUs (AMD EPYC).", "BoltzTraP2, band interpolation and Boltzmann transport (8 atoms, 9 bands, 109 irreducible k-points): 9 s on 4 vCPUs (AMD EPYC).", "BoltzTraP2, band interpolation and search for valleys (8 atoms, 9 bands, 109 irreducible k-points): 4 s on 4 vCPUs (AMD EPYC).", "Together these used 6.3 vCPU-minutes."]}}